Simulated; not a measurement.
{"formula": "CsAgIn2Cl8", "space_group": "R-3", "property": "effective masses", "method": {"name": "r²SCAN+rVV10 without spin–orbit coupling or phonons, as the bare bands' conductivity masses, averaged over each edge's carriers at 300 K", "program": "The DFT code and BoltzTraP2 26.3.1", "known_error": "We have no test on bands as narrow as its holes', whose masses depend strongly on the functional, and whose real carriers often hop as small polarons, while in our tests the electrons' masses of 12 semiconductors were 8% off HSE06's."}, "notes": ["A carrier's mass is the harmonic mean over directions.", "The distance to the next band is the least at one k-point, among the states within 0.1 eV of the edge.", "Spin–orbit coupling on its heavy atoms can change the masses markedly.", "Spin–orbit coupling splits a degenerate valence top, and can make the holes' density-of-states mass lighter.", "Values are capped at 50 mₑ. A heavier mass is only rough, and the interpolation's noise can make it far too light.", "Coordinates of k are in the reciprocal axes of the conventional cell.", "The remaining notes are on the crystal's structure and ground state.", "r²SCAN+rVV10 puts Cu's and Ag's filled d levels too high, so such a compound's gap is typically 1 to 2 eV too narrow, and can close."], "values": {"electron_mass_mₑ": 0.51, "electron_masses_by_direction_mₑ": {"in the ab plane": 0.47, "along c": 0.62}, "electron_density_of_states_mass_mₑ": 0.5, "effective_density_of_conduction_states_at_300_K_per_cm3": 8.8e+18, "conduction_bottom_at": "Γ", "distance_to_the_next_conduction_band_eV": 0.8, "hole_mass_mₑ": 16, "hole_masses_by_direction_mₑ": {"in the ab plane": 12, "along c": "over 50"}, "hole_density_of_states_mass_mₑ": 19, "effective_density_of_valence_states_at_300_K_per_cm3": 2e+21, "valence_top_at": "zone-boundary point k = (0, 0, 1.5)", "distance_to_the_next_valence_band_eV": 0.0}, "structure": {"cell": {"a": 6.581, "c": 27.457}, "sites": [["Cs", "3a", 0, 0, 0], ["Ag", "3b", 0, 0, 0.5], ["In", "6c", 0, 0, 0.2466], ["Cl", "6c", 0, 0, 0.3333], ["Cl", "18f", 0.0035, 0.3133, 0.1107]], "relaxed_in": "r²SCAN+rVV10", "starting_structure": "a calculated one from the Alexandria database"}, "ground_state": {"method": "r²SCAN+rVV10", "program": "dft", "energy_above_hull_meV_per_atom": 54, "magnetic_order": "none"}, "notes_on_the_results": {"notes": ["Holes, whose edge lies at the zone-boundary point k = (0, 0, 1.5): 11.5 mₑ in the ab plane and 51 along c, with a harmonic mean of 15.5. Their density-of-states mass, with all bands and valleys, is 18.7 mₑ. Two bands meet at the edge, to within 5 meV."]}, "run_times": {"this_property": ["r²SCAN+rVV10 single point with band energies, 5 runs (12 atoms, 32 k-points): from 8 s (bands at 126 k-points) to 34 s (bands at 320 k-points) on 16 vCPUs (Intel Xeon), summing to 92 s.", "BoltzTraP2, band interpolation and Boltzmann transport (12 atoms, 3 bands, 365 irreducible k-points): 3 s on 4 vCPUs (AMD EPYC).", "Together these used 25 vCPU-minutes."]}}